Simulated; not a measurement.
{"formula": "BaLa4Cu4FeO13", "space_group": "P4/m", "property": "relaxed structure and formation energy", "method": {"name": "r²SCAN+U (U = 2.5 eV on Fe)", "program": "dft", "known_error": "On oxides and halides with a U in our tests, it missed measured formation enthalpies by 0.03 eV per atom and volumes by 1% on average. Its competing phases and elements may have used any of our builds. Put on one zero, their energies agreed within 0.13 meV per atom in nine of ten, but about one magnetic run in fifty ended in another state."}, "notes": ["A learned potential took the relaxation's first steps, and DFT finished it. No distortion of lower symmetry was looked for, except any that an order of spins or orbitals brings, so the crystal may be unstable against one.", "The hull is built from a list of measured and predicted phases of these elements, in the same method. Most of those were relaxed by a learned potential and then loosely by DFT, which in a few left the potential's cell as it was.", "The energies of the metals with a U, and of O₂, F₂ and Cl₂, each have a shift that is fitted to measured formation enthalpies.", "The states at the Fermi level are averaged over about 0.1 eV.", "A label such as O1 counts that element's sites, in the structure's order.", "Our list of phases has no other structure of this formula, so none was compared.", "r²SCAN binds monovalent Cu in oxides too weakly against divalent Cu and the metal, by about 0.1 eV for each Cu atom in our test against measurement. So it makes Cu₂O unstable against CuO and Cu, though the real one is stable.", "r²SCAN+U can choose the wrong magnetic order, or give one to a crystal that really has none."], "caution": "Some of these results are doubtful; see the notes after them.", "values": {"formation_energy_eV_per_atom": -2.466, "energy_above_hull_meV_per_atom": 0, "band_gap_eV": 0.0, "states_at_fermi_level_per_eV_per_atom": 0.19, "unenhanced_sommerfeld_coefficient_mJ_per_K2_per_mol_of_atoms": 0.45, "density_g_per_cm3": 6.94, "volume_Å3_per_atom": 12.6, "magnetic_order": "antiferromagnetic", "kind_of_order_is_decided_in_this_method": true, "net_moment_μB_per_formula_unit": 0.0, "dimensions_of_bonding": 3, "is_polar": false, "nearest_neighbours_Å": {"Cu–O": 1.86, "Fe–O": 1.96, "La–O": 2.47, "Ba–O": 2.95}, "neighbours": {"Ba": "12 O (8 at 2.95 and 4 at 3.03 Å) [BaO₁₂ cuboctahedron]", "La": "10 O at 2.47 to 2.92 Å", "Cu": "5 O (4 at 1.86 to 1.96 and 1 at 2.31 Å) [CuO₅ square pyramid]", "Fe": "6 O (2 at 1.96 and 4 at 1.99 Å) [FeO₆ octahedron]", "O1": "2 Fe at 1.96 Å (180° apart) and 4 La at 2.71 Å", "O2": "2 Cu at 1.96 Å (175° apart), 3 La (1 at 2.59, 1 at 2.67 and 1 at 2.70 Å) and 1 Ba at 3.03 Å", "O3": "2 Cu at 1.86 and 2.31 Å, 2 La at 2.47 Å and 2 Ba at 2.95 Å", "O4": "1 Cu at 1.88 Å, 1 Fe at 1.99 Å (Cu–O–Fe 164°) and 4 La (2 at 2.57 and 2 at 2.92 Å)"}, "shortest_distances_of_other_pairs_Å": {"La–Cu": 3.26, "Cu–Cu": 3.27, "La–Fe": 3.34, "Ba–Cu": 3.54, "Ba–La": 3.7, "Cu–Fe": 3.83, "La–La": 3.83, "Ba–Ba": 3.92, "Fe–Fe": 3.92}, "lowest_mixture_of_other_formulas": [{"formula": "Ba2LaCu4O8", "space_group": "Cmmm", "share_of_atoms": 0.326, "formation_energy_eV_per_atom": -1.953, "structure_is_by_analogy": true}, {"formula": "La2CuO4", "space_group": "I4/mmm", "share_of_atoms": 0.304, "formation_energy_eV_per_atom": -2.959, "structure_is_from": "the Materials Project"}, {"formula": "LaFeO3", "space_group": "Pnma", "share_of_atoms": 0.217, "formation_energy_eV_per_atom": -2.848, "structure_is_from": "the Materials Project"}, {"formula": "LaCu2O4", "space_group": "C2/c", "share_of_atoms": 0.152, "formation_energy_eV_per_atom": -1.937, "structure_is_from": "the Materials Project"}], "energy_above_that_mixture_meV_per_atom": -14}, "structure": {"cell": {"a": 8.601, "c": 3.917}, "sites": [["Ba", "1a", 0, 0, 0], ["La", "4j", 0.2114, 0.3741, 0], ["Cu", "4k", 0.0883, 0.6686, 0.5], ["Fe", "1d", 0.5, 0.5, 0.5], ["O", "1c", 0.5, 0.5, 0], ["O", "4j", 0.0877, 0.6587, 0], ["O", "4k", 0.1056, 0.2342, 0.5], ["O", "4k", 0.2763, 0.5568, 0.5]], "relaxed_in": "r²SCAN+U (U = 2.5 eV on Fe)", "before_relaxation": {"source": "a calculated one from the Open Quantum Materials Database", "space_group": "P4/m", "cell": {"a": 8.558, "c": 3.916}, "sites": [["Ba", "1a", 0, 0, 0], ["La", "4j", 0.2119, 0.3743, 0], ["Cu", "4k", 0.0873, 0.6702, 0.5], ["Fe", "1d", 0.5, 0.5, 0.5], ["O", "1c", 0.5, 0.5, 0], ["O", "4j", 0.0865, 0.6578, 0], ["O", "4k", 0.1086, 0.2339, 0.5], ["O", "4k", 0.2768, 0.5576, 0.5]]}}, "notes_on_the_results": {"notes": ["Through its 12 O, Ba shares faces with 2 Ba, 4 La and 8 Cu, and corners with 12 La. Through its 10 O, La shares faces with 1 Ba, 4 La, 2 Cu and 2 Fe, edges with 1 La and 4 Cu, and corners with 3 Ba and 7 La. Through its 5 O, Cu shares faces with 2 Ba and 2 La, edges with 4 La, and corners with 4 Cu (Cu–O–Cu 174 to 175°) and 1 Fe. Through its 6 O, Fe shares faces with 8 La, and corners with 4 Cu and 2 Fe (Fe–O–Fe 180°).", "The formation energy is relative to bcc Ba, double hcp La, fcc Cu, Fe's fitted energy and O₂'s fitted energy.", "Occupations of the d shells' natural orbitals, out of 1 for each spin, with U = 2.5 eV on Fe: Fe, majority 1.00 × 3, 0.98, 0.97 and minority 0.28, 0.27, 0.12, 0.11 × 2.", "The electrons with a U may settle in several states, and this is the lowest that a search found in this cell.", "Its Fermi level lies about 0.3 eV below a gap of about 0.5 eV, with 2 holes between them for every 46 atoms.", "The crystal comes out as a metal with its U, which suits insulators: a U favours moments, and an order of charges or orbitals that would open a gap can be missed."]}, "run_times": {"relaxation_and_ground_state": ["The learned potential PET-OMat, first guess at the structure, which DFT may not use (23 atoms): 9 s on 4 vCPUs (Intel Xeon).", "r²SCAN+U single point, 3 runs (23 atoms, 32 k-points, spin-polarised): 23 to 31 s each on 4 vCPUs (AMD EPYC), summing to 82 s.", "r²SCAN+U single point, 28 runs (spin-polarised): from 9 s (23 atoms, 72 k-points, light settings) to 46 s (46 atoms, 160 k-points) on 16 vCPUs (AMD EPYC), summing to 9.8 min.", "r²SCAN+U search for the lowest filling of the orbitals, 2 runs (spin-polarised, light settings): 20 s (23 atoms, 8 k-points) and 60 s (46 atoms, 2×2×2 k-mesh) on 4 vCPUs (AMD EPYC).", "r²SCAN+U relaxation, 2 runs (23 atoms, spin-polarised): 36 s (288 k-points, 4 steps) and 37 s (126 k-points, 6 steps) on 16 vCPUs (AMD EPYC).", "r²SCAN+U single point (23 atoms, 90 k-points, light settings): 31 s on 4 vCPUs (AMD EPYC).", "r²SCAN+U single point with band energies (46 atoms, 160 k-points, bands at 61 k-points, spin-polarised): 2.8 min on 16 vCPUs (Intel Xeon).", "Together these used 3.9 vCPU-hours."]}}